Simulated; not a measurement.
{"formula": "K3TiCl7", "space_group": "Cm", "property": "Bader charges", "method": {"name": "r²SCAN+rVV10, with Bader's analysis of the density", "program": "our DFT code", "known_error": "In our tests on over 100 crystals, our DFT code's and VASP's mean charges of an element differed by 0.01 e in the median, and by about 0.3 e at most, in perchlorates, where our DFT code's match a calculation with all the electrons."}, "notes": ["Sites are numbered by element in the order of the structure's list, and are given only where an element's atoms differ by 0.05 e or more.", "A Bader charge is not an oxidation state: in a salt it's usually smaller, and in an alloy it also counts how the atoms share the space.", "Our own script averages the atoms' charges, and gives any maximum of the density on a bond between two like atoms of a non-metal or metalloid to those atoms.", "The remaining notes are on the crystal's structure and ground state.", "The gap of a halide in r²SCAN+rVV10 is typically 25 to 35% too narrow, by our tests."], "caution": "The crystal's structure or ground state is in some doubt; see the notes after the results.", "values": {"mean_charges_e": {"K": 0.88, "Ti": 2.12, "Cl": -0.68}, "charges_of_unlike_sites_e": {"Cl1": -0.7, "Cl2": -0.65, "Cl3": -0.84, "Cl4": -0.63, "Cl5": -0.65}, "mean_basin_volumes_Å3": {"K": 21.9, "Ti": 8.2, "Cl": 31.7}}, "structure": {"cell": {"a": 8.726, "b": 9.302, "c": 8.095, "beta": 108.19}, "sites": [["K", "2a", 0, 0, 0], ["K", "4b", 0.0712, 0.2698, 0.5487], ["Ti", "2a", 0.4858, 0, 0.0618], ["Cl", "2a", 0.3578, 0, 0.2882], ["Cl", "2a", 0.6092, 0, 0.8432], ["Cl", "2a", 0.8869, 0, 0.6052], ["Cl", "4b", 0.1582, 0.3203, 0.2099], ["Cl", "4b", 0.3046, 0.175, 0.9063]], "relaxed_in": "r²SCAN+rVV10", "starting_structure": "a calculated one from the Alexandria database"}, "ground_state": {"method": "r²SCAN+rVV10", "program": "our DFT code", "energy_above_hull_meV_per_atom": 76, "magnetic_order": "none"}, "notes_on_the_results": {"notes": ["The basins leave out 5% of the cell, where the density is under 0.001 electrons per bohr³.", "The remaining notes are on the crystal's structure and ground state.", "The crystal's relaxation moved far from the starting structure."]}, "run_times": {"this_property": ["Our DFT code, r²SCAN+rVV10 single point with Bader charges (11 atoms, 128 k-points): 16 s on 16 vCPUs (Intel Xeon)."]}}